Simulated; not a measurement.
{"formula": "Ba8RhAu2", "space_group": "C2/m", "property": "orbital make-up of the electronic states", "method": {"name": "r²SCAN+rVV10, with Löwdin's projections of the states", "program": "our DFT code", "known_error": "In our tests on 61 crystals, our DFT code and VASP agreed within 0.05 eV on a centre and 1 point on a share nine times in ten, but another choice of orbitals often changes a share by 10 to 60% of itself, and typically moves a centre by 0.1 eV, or by 0.3 for an early metal's d and 0.7 for a metal's p."}, "notes": ["Our DFT code projects the states on free atoms' orbitals, made orthogonal by Löwdin's method, and our own script averages over energy, so counts and shares are approximate.", "A shell's centre is the mean energy of the middle 80% of its filled states, over all its element's atoms, and its marks are the means around their 10% and 90% points. Its count includes its share of the bonds, so a formally empty shell has one too.", "Energies are from the Fermi level, and states are counted down to −12 eV, or −17 for Ba 5p. A shell may have gaps between its marks, so its centre is a mean and needn't be a level. Weight in a distant band can pull a mark far out, and the centre too.", "Densities of states are of both spins, and are converged to about 5%, except beside narrow peaks and in dips. Those at the Fermi level are averaged over about 0.1 eV, so beside a steep edge they take in its tail.", "The rest of the states lies in shells that aren't named, such as most elements' outer s, or in no orbital, as between the atoms. Most metals' empty p shells aren't projected on, so their neighbours' counts and shares take in part of that weight.", "The empty d shell of Ba is projected on for the shares, and not for the counts.", "The d shell of Ba is wide enough to take in part of the neighbours' states, so its weight at the Fermi level can be too high.", "These states are calculated without spin–orbit coupling, which would split Au 5d and Ba 5p."], "caution": "The crystal's structure or ground state is in some doubt; see the notes after the results.", "structure": {"cell": {"a": 15.089, "b": 9.137, "c": 7.81, "beta": 91.4}, "sites": [["Ba", "4i", 0.1203, 0, 0.3113], ["Ba", "4i", 0.3666, 0, 0.6514], ["Ba", "8j", 0.1177, 0.2391, 0.8409], ["Rh", "2a", 0, 0, 0], ["Au", "4i", 0.2581, 0, 0.997]], "relaxed_in": "r²SCAN+rVV10", "starting_structure": "a calculated one from the Alexandria database"}, "values": {"filled_shells": {"Ba 5p": {"electrons_per_atom": 6.0, "centre_eV": -14.36, "lower_mark_eV": -14.9, "upper_mark_eV": -14.1}, "Rh 4d": {"electrons_per_atom": 9.1, "centre_eV": -1.87, "lower_mark_eV": -2.0, "upper_mark_eV": -1.6}, "Au 5d": {"electrons_per_atom": 9.8, "centre_eV": -4.82, "lower_mark_eV": -4.9, "upper_mark_eV": -4.7}}, "states_at_the_fermi_level_per_eV_per_atom": 0.74, "mean_states_per_eV_per_atom_in_ranges_from_the_fermi_level": {"−1.5 to 0 eV": 0.67, "−0.3 to 0 eV": 0.79, "0 to 0.3 eV": 0.65, "0 to 1.5 eV": 1.46}, "shares_at_the_fermi_level_percent": {"Ba 5d": 74, "Rh 4d": 2, "Au 5d": 1, "the rest": 24}, "states_at_the_fermi_level_per_eV_per_atom_of_its_element": {"Ba 5d": 0.76, "Rh 4d": 0.12, "Au 5d": 0.033}}, "ground_state": {"method": "r²SCAN+rVV10", "program": "our DFT code", "energy_above_hull_meV_per_atom": null, "magnetic_order": "ferrimagnetic"}, "notes_on_the_results": {"notes": ["Within 1.5 eV of the Fermi level the density of states, per eV and atom and averaged over about 0.1 eV, is highest (2.17) at +1.00 eV. Within 1.5 eV of the Fermi level it is lowest (0.30) at −1.45 eV.", "The remaining notes are on the crystal's structure and ground state.", "The spin density's absolute value adds up to 2.30 μB per formula unit, and the moments within atomic spheres, without their signs, to 0.11. Before it's relaxed, this state lies 5.3 meV per atom below the one without spin, and 5.4 on a finer k-mesh. DFT often gives a metal weak moments that the real one lacks, so this one's may not be real.", "A further run with spin–orbit coupling ended with markedly other moments than the ground state's, which may or may not be the coupling's doing.", "The energy above the hull has no value, since the competing phases weren't searched for spins that no one atom holds, which could lower them too. The crystal's state without spin lies at least 42 meV per atom above the hull, by our list of measured and predicted phases in the same method, and perhaps much more. Another structure of this formula, one from Alexandria in space group C2/m too but with its atoms arranged differently, lies 14 meV per atom below the crystal's state without spin."]}, "run_times": {"this_property": ["Our DFT code, r²SCAN+rVV10 single point with density of states, 4 runs (11 atoms, 5×5×5 k-mesh, 9×9×9 k-mesh for the density of states, spin-polarised): 8.1 to 13 min each on 16 vCPUs (Intel Xeon), summing to 42 min.", "Of these, the runs added for the analysis of the shells (methods run: r²SCAN+rVV10) used 6.7 vCPU-hours.", "Of these, the runs added for the analysis of the Fermi level (methods run: r²SCAN+rVV10) used 4.4 vCPU-hours.", "A calculation may also rest on runs that weren't added for it."]}}